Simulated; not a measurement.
{"formula": "Sc4GaC2As", "space_group": "P-6m2", "property": "electric field gradients and quadrupole couplings", "method": {"name": "r²SCAN", "program": "dft", "known_error": "In our tests on 74 crystals, 83 quadrupole couplings of various elements lay typically 10% from the measured ones, and within 25% four times in five, though small ones can be far off."}, "notes": ["The gradients are for atoms at rest. Vzz is the tensor's principal value of largest size. A coupling is the size of eQVzz/h, for the isotope's tabulated quadrupole moment Q (Stone, IAEA, INDC(NDS)-0833, 2021). A site's number counts its element's sites in the structure's order."], "caution": "Some of these results are doubtful; see the notes after them.", "structure": {"cell": {"a": 3.337, "c": 13.903}, "sites": [["Sc", "2g", 0, 0, 0.3492], ["Sc", "2h", "1/3", "2/3", 0.1718], ["Ga", "1a", 0, 0, 0], ["C", "2i", "2/3", "1/3", 0.2614], ["As", "1d", "1/3", "2/3", 0.5]], "relaxed_in": "r²SCAN", "starting_structure": "a calculated one from the Open Quantum Materials Database"}, "values": {"sites": {"Sc1": {"Vzz_1e21_V_per_m2": 0.3, "asymmetry": 0.0, "isotope": "45Sc", "quadrupole_coupling_size_MHz": 1.61, "highest_NQR_line_MHz": 0.345}, "Sc2": {"Vzz_1e21_V_per_m2": 0.81, "asymmetry": 0.0, "isotope": "45Sc", "quadrupole_coupling_size_MHz": 4.29, "highest_NQR_line_MHz": 0.92}, "Ga": {"Vzz_1e21_V_per_m2": -21.3, "asymmetry": 0.0, "isotope": "69Ga", "quadrupole_coupling_size_MHz": 88.2, "highest_NQR_line_MHz": 44.1}, "C": {"Vzz_1e21_V_per_m2": 0.32, "asymmetry": 0.0}, "As": {"Vzz_1e21_V_per_m2": -23.8, "asymmetry": 0.0, "Vzz_axis": "along c", "isotope": "75As", "quadrupole_coupling_size_MHz": 179, "highest_NQR_line_MHz": 89.6}}}, "ground_state": {"method": "r²SCAN", "program": "dft", "energy_above_hull_meV_per_atom": 105, "magnetic_order": "none"}, "notes_on_the_results": {"notes": ["By Löwdin's projections, As's p orbital along the axis of Vzz holds 1.49 electrons, and the two across it 1.16 each on average. These counts move charge from anions to cations, so they compare only between sites with like neighbours, and to about 0.03 electron. In our tests such counts followed large changes of a gradient, but not always those of about 10%.", "At Sc1, Sc2, Ga and C, a coarser mesh of k-points may change the gradient by up to a quarter, or by 0.04 × 10²¹ V/m² where it is small."]}, "run_times": {"this_property": ["r²SCAN single point with electric field gradients (8 atoms, 3,456 k-points): 13 s on 16 vCPUs (AMD EPYC).", "r²SCAN single point with electric field gradients (8 atoms, 1,805 k-points): 29 s on 4 vCPUs (AMD EPYC).", "r²SCAN single point (8 atoms, 900 k-points): 36 s on 4 vCPUs (Intel Xeon).", "Together these used 7.8 vCPU-minutes."]}}